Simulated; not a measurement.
{"formula": "K3LiCr2O8", "space_group": "P-3m1", "property": "effective masses", "method": {"name": "r²SCAN without spin–orbit coupling or phonons, as the bare bands' conductivity masses, averaged over each edge's carriers at 300 K", "program": "The DFT code and BoltzTraP2 26.3.1"}, "notes": ["A carrier's mass is the harmonic mean over directions.", "The distance to the next band is the least at one k-point, among the states within 0.1 eV of the edge.", "The remaining notes are on the crystal's structure and ground state.", "In a chromate or an alkali metal's vanadate, the gap in r²SCAN can be too wide, as four were by 15 to 23% in our tests."], "caution": "Some of these results are doubtful; see the notes after them.", "values": {"electron_mass_mₑ": 9.0, "electron_masses_by_direction_mₑ": {"in the ab plane": 8.1, "along c": 11}, "electron_density_of_states_mass_mₑ": 18, "effective_density_of_conduction_states_at_300_K_per_cm3": 1.9e+21, "conduction_bottom_at": "M", "distance_to_the_next_conduction_band_eV": 0.0, "hole_mass_mₑ": 4.4, "hole_masses_by_direction_mₑ": {"in the ab plane": 3.8, "along c": 6.5}, "hole_density_of_states_mass_mₑ": 12, "effective_density_of_valence_states_at_300_K_per_cm3": 1.1e+21, "valence_top_at": "Γ", "distance_to_the_next_valence_band_eV": 0.0}, "structure": {"cell": {"a": 5.669, "c": 7.371}, "sites": [["K", "1a", 0, 0, 0], ["K", "2d", "1/3", "2/3", 0.3365], ["Li", "1b", 0, 0, 0.5], ["Cr", "2d", "1/3", "2/3", 0.764], ["O", "2d", "1/3", "2/3", 0.9838], ["O", "6i", 0.1762, 0.8238, 0.685]], "relaxed_in": "r²SCAN", "starting_structure": "a calculated one, made by putting other elements into a structure from the Materials Project or the Crystallography Open Database and relaxing it with the learned potential PET-OMat"}, "ground_state": {"method": "r²SCAN", "program": "dft", "energy_above_hull_meV_per_atom": 7, "magnetic_order": "none"}, "notes_on_the_results": {"on_the_method": {"known_error": "We have no test on bands as narrow as its electrons' and holes', whose masses depend strongly on the functional, and whose real carriers often hop as small polarons."}}, "run_times": {"this_property": ["r²SCAN single point with band energies, 2 runs (14 atoms, 48 k-points): 7 s (bands at 2 k-points) and 10 s (bands at 38 k-points) on 4 vCPUs (Intel Xeon).", "r²SCAN single point with band energies, 4 runs (14 atoms, 48 k-points): from 9 s (bands at 225 k-points) to 13 s (bands at 264 k-points) on 16 vCPUs (Intel Xeon), summing to 40 s.", "BoltzTraP2, band interpolation and Boltzmann transport (14 atoms, 10 bands, 495 irreducible k-points): 9 s on 4 vCPUs (AMD EPYC).", "Together these used 12 vCPU-minutes."]}}